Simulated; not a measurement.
{"formula": "HAsTeO5", "space_group": "P2_1/c", "property": "phonon spectrum", "method": {"name": "harmonic phonons by finite displacements in r²SCAN+rVV10", "program": "The DFT code for the forces and phonopy 4.13 for the dynamical matrices, with our own scripts for the force constants, their interpolation and the sums", "known_error": "In our tests of r²SCAN on insulators without moments, the highest optical frequency at Γ, without any longitudinal shift, was typically 1.3% from the measured one (91 crystals) and the entropy at 298 K 1.2% (62), with nine in ten within about 6 and 4%, but one soft polar mode was 30% too low. Those tests had phonopy's usual interpolation, and not this one, which hasn't been tested against measurement. It's least sure for the softest sound waves, which it can make too stiff or too soft, and so for the displacements, above all in layers, chains or molecules."}, "notes": ["The force constants are from frozen waves at 8 distinct wavevectors, on a superlattice that is at least 9 Å across. One further wave was calculated apart, and the interpolation doesn't use it.", "The LO–TO splitting is from Born charges and ε∞ found by perturbation theory with r²SCAN.", "The optical frequencies at Γ are without the shift of the longitudinal modes.", "The sums over the modes are given whether or not the crystal survives to each temperature, and leave out anharmonicity and thermal expansion.", "An instability between the calculated wavevectors could be missed, as could a weak one to a uniform strain.", "The Debye temperature is that of a Debye spectrum with the same mean frequency, and can lie far from the usual one, which rests on the sound waves.", "Wavevectors q are in the reciprocal axes of the conventional cell.", "The values leave out spin–orbit coupling.", "The remaining notes are on the crystal's structure and ground state.", "The gap in r²SCAN+rVV10 is typically 20 to 30% too narrow, by our tests."], "caution": "Some of these results are doubtful; see the notes after them.", "values": {"has_imaginary_modes": false, "highest_frequency_cm-1": 2937, "optical_frequencies_at_gamma_cm-1": [34, 36, 61, 70, 76, 84, 91, 101, 103, 121, 122, 134, 136, 140, 148, 158, 158, 159, 159, 166, 167, 177, 180, 184, 187, 200, 203, 218, 225, 241, 242, 246, 257, 278, 281, 302, 304, 306, 306, 312, 320, 342, 346, 347, 350, 351, 351, 354, 387, 412, 420, 421, 437, 446, 448, 456, 457, 486, 492, 496, 497, 624, 624, 677, 677, 738, 741, 752, 758, 768, 768, 790, 794, 799, 807, 811, 835, 838, 844, 847, 868, 875, 875, 886, 886, 1195, 1196, 1197, 1202, 2840, 2845, 2845, 2846], "highest_longitudinal_frequency_at_gamma_cm-1": 2937, "frequencies_at_zone_boundary_cm-1": {"q = (0, 0, 1/2)": [22, 22, 26, 26, 41, 41, 73, 73, 88, 88, 100, 100, 124, 124, 131, 131, 151, 151, 152, 152, 161, 161, 167, 167, 180, 180, 184, 184, 201, 201, 225, 225, 241, 241, 252, 252, 280, 280, 304, 304, 307, 307, 316, 316, 345, 345, 349, 349, 352, 352, 387, 387, 420, 420, 433, 433, 448, 448, 457, 457, 492, 492, 496, 496, 624, 624, 677, 677, 739, 739, 757, 757, 768, 768, 796, 796, 805, 805, 836, 836, 845, 845, 869, 869, 875, 875, 886, 886, 1197, 1197, 1202, 1202, 2845, 2845, 2846, 2846], "q = (1/2, 0, 0)": [42, 52, 57, 60, 64, 80, 81, 86, 88, 91, 99, 104, 110, 110, 112, 113, 122, 125, 129, 140, 163, 173, 179, 181, 186, 188, 193, 194, 198, 199, 226, 226, 243, 249, 251, 256, 283, 285, 299, 310, 316, 318, 323, 325, 345, 346, 347, 348, 352, 358, 372, 375, 403, 422, 424, 429, 456, 458, 466, 467, 484, 490, 506, 512, 624, 624, 696, 705, 744, 745, 747, 747, 772, 776, 786, 792, 796, 802, 802, 802, 848, 849, 849, 850, 908, 915, 918, 938, 1195, 1196, 1197, 1198, 2840, 2842, 2846, 2850], "q = (1/2, 0, 1/2)": [44, 44, 62, 62, 70, 70, 85, 85, 91, 91, 102, 102, 112, 112, 114, 114, 115, 115, 138, 138, 167, 167, 179, 179, 187, 187, 195, 195, 198, 198, 226, 226, 244, 244, 256, 256, 284, 284, 304, 304, 320, 320, 322, 322, 344, 344, 348, 348, 354, 354, 373, 373, 412, 412, 428, 428, 457, 457, 466, 466, 487, 487, 509, 509, 624, 624, 700, 700, 741, 741, 752, 752, 773, 773, 789, 789, 798, 798, 804, 804, 848, 848, 850, 850, 909, 909, 930, 930, 1196, 1196, 1197, 1197, 2841, 2841, 2849, 2849], "q = (0, 1/2, 1/2)": [53, 53, 56, 56, 80, 80, 82, 82, 106, 106, 114, 114, 118, 118, 132, 132, 141, 141, 142, 142, 183, 183, 184, 184, 200, 200, 207, 207, 224, 224, 237, 237, 251, 251, 256, 256, 284, 284, 290, 290, 300, 300, 302, 302, 318, 318, 319, 319, 369, 369, 370, 370, 424, 424, 430, 430, 439, 439, 447, 447, 480, 480, 480, 480, 681, 681, 682, 682, 775, 775, 777, 777, 784, 784, 790, 790, 809, 809, 814, 814, 837, 837, 849, 849, 873, 873, 890, 890, 1202, 1202, 1203, 1203, 2906, 2906, 2923, 2923], "q = (0, 1/2, 0)": [54, 54, 57, 57, 79, 79, 81, 81, 106, 106, 114, 114, 119, 119, 131, 131, 138, 138, 145, 145, 183, 183, 184, 184, 200, 200, 207, 207, 227, 227, 233, 233, 251, 251, 257, 257, 281, 281, 294, 294, 297, 297, 303, 303, 317, 317, 320, 320, 367, 367, 373, 373, 423, 423, 430, 430, 439, 439, 447, 447, 478, 478, 481, 481, 680, 680, 682, 682, 774, 774, 778, 778, 784, 784, 790, 790, 809, 809, 814, 814, 837, 837, 849, 849, 873, 873, 890, 890, 1201, 1201, 1204, 1204, 2906, 2906, 2923, 2923], "q = (1/2, 1/2, 0)": [60, 60, 64, 64, 74, 74, 79, 79, 104, 104, 104, 104, 110, 110, 124, 124, 154, 154, 162, 162, 171, 171, 174, 174, 187, 187, 193, 193, 227, 227, 228, 228, 243, 243, 258, 258, 275, 275, 279, 279, 296, 296, 309, 309, 327, 327, 334, 334, 372, 372, 386, 386, 427, 427, 437, 437, 440, 440, 452, 452, 476, 476, 478, 478, 675, 675, 676, 676, 754, 754, 755, 755, 786, 786, 788, 788, 825, 825, 843, 843, 845, 845, 849, 849, 874, 874, 895, 895, 1201, 1201, 1203, 1203, 2900, 2900, 2908, 2908], "q = (1/2, 1/2, 1/2)": [63, 63, 63, 63, 76, 76, 78, 78, 103, 103, 104, 104, 110, 110, 124, 124, 156, 156, 159, 159, 170, 170, 176, 176, 188, 188, 191, 191, 225, 225, 230, 230, 246, 246, 254, 254, 276, 276, 278, 278, 296, 296, 308, 308, 330, 330, 331, 331, 375, 375, 384, 384, 427, 427, 437, 437, 440, 440, 452, 452, 476, 476, 478, 478, 675, 675, 676, 676, 752, 752, 757, 757, 786, 786, 788, 788, 825, 825, 843, 843, 844, 844, 849, 849, 874, 874, 895, 895, 1202, 1202, 1202, 1202, 2900, 2900, 2908, 2908]}, "dispersion_cm-1": {"(ζ, 0, 0)": {"ζ = 0": [0, 0, 0, 34, 36, 61, 70, 76, 89, 91, 101, 103, 122, 129, 134, 136, 140, "…", 1202, 2844, 2845, 2845, 2846], "ζ = 1/4*": [31, 31, 46, 53, 58, 64, 76, 80, 83, 90, 99, 107, 118, 120, 124, "…", 1199, 2842, 2843, 2846, 2849], "ζ = 1/2": [42, 52, 57, 60, 64, 80, 81, 86, 88, 91, 99, 104, 110, 110, 112, 113, "…", 1198, 2840, 2842, 2846, 2850]}, "(0, ζ, 0)": {"ζ = 0": [0, 0, 0, 34, 36, 61, 70, 76, 84, 91, 101, 103, 121, 123, 134, 136, 140, "…", 1202, 2840, 2845, 2845, 2937], "ζ = 1/4*": [36, 42, 48, 53, 56, 64, 76, 85, 92, 98, 109, 117, 126, 128, 134, "…", 1202, 2872, 2874, 2894, 2936], "ζ = 1/2": [54, 54, 57, 57, 79, 79, 81, 81, 106, 106, 114, 114, 119, 119, 131, 131, 138, 138, 145, 145, 183, 183, 184, 184, 200, 200, 207, 207, 227, 227, "…", 890, 890, 1201, 1201, 1204, 1204, 2906, 2906, 2923, 2923]}, "(0, 0, ζ)": {"ζ = 0": [0, 0, 0, 34, 36, 61, 70, 76, 84, 91, 101, 103, 121, 122, 134, 136, 140, "…", 1202, 2845, 2845, 2846, 2846], "ζ = 1/4*": [13, 13, 22, 31, 33, 55, 71, 75, 85, 90, 100, 101, 122, 124, 131, "…", 1202, 2845, 2845, 2846, 2846], "ζ = 1/2": [22, 22, 26, 26, 41, 41, 73, 73, 88, 88, 100, 100, 124, 124, 131, 131, 151, 151, 152, 152, 161, 161, 167, 167, 180, 180, 184, 184, 201, 201, "…", 886, 886, 1197, 1197, 1202, 1202, 2845, 2845, 2846, 2846]}}, "density_of_states": {"bin_width_cm-1": 200, "percent_of_modes": [29, 26, 12, 13, 12, 2, 2, 0, 0, 0, 0, 0, 0, 0, 4]}, "mean_frequency_cm-1": 535, "mean_frequency_by_element_cm-1": {"H": 1561, "As": 318, "Te": 176, "O": 445}, "debye_temperature_of_the_mean_frequency_K": 1027, "widest_gap_cm-1": 1636, "branch_groups": [{"branches": 52, "range_cm-1": [0, 388], "kinetic_energy_percent": {"O": 61, "Te": 21, "As": 17}}, {"branches": 12, "range_cm-1": [403, 512], "kinetic_energy_percent": {"O": 85}}, {"branches": 4, "range_cm-1": [623, 711], "kinetic_energy_percent": {"O": 92}}, {"branches": 20, "range_cm-1": [738, 942], "kinetic_energy_percent": {"O": 69, "H": 20, "As": 11}}, {"branches": 4, "range_cm-1": [1195, 1204], "kinetic_energy_percent": {"H": 94}}, {"branches": 4, "range_cm-1": [2840, 2937], "kinetic_energy_percent": {"H": 93}}], "zero_point_energy_meV_per_atom": 99.6, "vibrational_free_energy_meV_per_atom": {"50 K": 99, "100 K": 97, "200 K": 88, "298 K": 72, "600 K": -8, "1000 K": -165}, "vibrational_entropy_J_per_K_mol_atoms": {"50 K": 1.8, "100 K": 5.4, "200 K": 12.5, "298 K": 18.5, "600 K": 31.8, "1000 K": 43.2}, "isochoric_heat_capacity_J_per_K_mol_atoms": {"50 K": 3.3, "100 K": 7.5, "200 K": 13.2, "298 K": 16.6, "600 K": 21.3, "1000 K": 23.1}, "isochoric_specific_heat_at_298_K_J_per_g_K": 0.469, "mean_on_site_force_constant_N_per_m": {"H": 194, "As": 761, "Te": 366, "O": 275}, "rms_displacement_along_one_axis_at_298_K_Å": {"H": 0.156, "As": 0.089, "Te": 0.087, "O": 0.117}, "rms_displacement_along_one_axis_at_0_K_Å": {"H": 0.127, "As": 0.038, "Te": 0.035, "O": 0.064}, "rms_displacement_by_axis_at_298_K_Å": {"H": {"a": 0.172, "b": 0.126, "c": 0.167}, "As": {"a": 0.087, "b": 0.086, "c": 0.093}, "Te": {"a": 0.091, "b": 0.084, "c": 0.087}, "O": {"a": 0.123, "b": 0.116, "c": 0.113}}}, "structure": {"cell": {"a": 6.237, "b": 4.695, "c": 13.865, "beta": 93.67}, "sites": [["H", "4e", 0.2519, 0.1035, 0.4442], ["As", "4e", 0.1462, 0.6644, 0.3863], ["Te", "4e", 0.3574, 0.6498, 0.6763], ["O", "4e", 0.1065, 0.0723, 0.0937], ["O", "4e", 0.1364, 0.6719, 0.7751], ["O", "4e", 0.2349, 0.5937, 0.9716], ["O", "4e", 0.3155, 0.1123, 0.8964], ["O", "4e", 0.4327, 0.229, 0.2116]], "relaxed_in": "r²SCAN+rVV10", "starting_structure": "a calculated one from the Materials Project"}, "ground_state": {"method": "r²SCAN+rVV10", "program": "dft", "energy_above_hull_meV_per_atom": 0, "magnetic_order": "none"}, "notes_on_the_results": {"notes": ["For the interpolation, each force constant, apart from the dipoles' part, which is summed by Ewald's method, is shared among its pair's periodic images, with weights that fall as the seventh power of their distance, and the shares are then adjusted to meet Born and Huang's conditions of rotational invariance and zero stress. That leaves the modes at the superlattice's own wavevectors as they were calculated.", "Calculated apart, the lowest mode is 29 cm⁻¹ at q = (1/4, 0, 1/4), where the interpolation gives 31.", "The zone's boundary is listed only where a wave doubles the cell. The softest mode there has 50% of its kinetic energy on Te, 26% on O and 24% on As.", "The displacements are rough, since they rest on long waves that slide layers, chains or molecules past one another.", "The dispersion's lines are in the reciprocal axes of the conventional cell, and run from Γ up to the wave that doubles the primitive cell. A point with * is interpolated, which is least sure for the lowest branches, and can make a real mode imaginary, or an imaginary one real. At ζ = 0 the longitudinal modes have their shift for that direction. On a superlattice under 10 Å across, a low mode with * can be off by half or more, as one was in our test of HfVGe. Only the lowest and the highest modes are listed, and … stands for the rest.", "The remaining notes are on the crystal's structure and ground state.", "Learned potentials relaxed some other structures of this formula and put them higher, and DFT didn't calculate them, so one may still be lower."]}, "run_times": {"this_property": ["r²SCAN+rVV10 single point, 242 runs: from 6 s (32 atoms, 32 k-points) to 53 s (64 atoms, 16 k-points) on 16 vCPUs, summing to 69 min.", "r²SCAN DFPT permittivity and Born charges with their ground state (32 atoms, 24 k-points, further k-points of its own for the field's response): 19 s on 16 vCPUs (AMD EPYC).", "phonopy, phonon spectrum and thermal properties from given force constants (32 atoms): 11 s on 4 vCPUs (AMD EPYC).", "phonopy, phonon spectrum and thermal properties from given force constants (32 atoms): 2.0 min on 1 vCPU (Intel Xeon).", "phonopy, phonon density of states from given force constants (32 atoms): 32 s on 1 vCPU (Intel Xeon).", "phonopy, phonon dispersion from given force constants (32 atoms): 2 s on 1 vCPU (Intel Xeon).", "Together these used 19 vCPU-hours."]}}